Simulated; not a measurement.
{"formula": "NiRh3Pt4", "space_group": "C2/m", "property": "relaxed structure and formation energy", "method": {"name": "r²SCAN", "program": "dft", "known_error": "On magnetic metals in our tests, it missed measured formation enthalpies by 0.08 eV per atom and volumes by 2% on average. Its competing phases and elements may have used any of our builds. Put on one zero, their energies agreed within 0.13 meV per atom in nine of ten, but about one magnetic run in fifty ended in another state."}, "notes": ["A learned potential took the relaxation's first steps, and DFT finished it. No distortion of lower symmetry was looked for, except any that an order of spins or orbitals brings, so the crystal may be unstable against one.", "The values with spin–orbit coupling rest on a further run, with no atom moved and the spins started along c. All the others leave it out.", "The hull is built from a list of measured and predicted phases of these elements, in the same method. Most of those were relaxed by a learned potential and then loosely by DFT, which in a few left the potential's cell as it was.", "In our tests the cohesive energies of 22 transition metals missed by 0.4 eV per atom on average, and a compound carries its elements' errors in proportion.", "The states at the Fermi level are averaged over about 0.1 eV.", "A label such as Rh1 counts that element's sites, in the structure's order.", "The formation energy is relative to ferromagnetic fcc Ni, fcc Rh and fcc Pt.", "Our list of phases has no other structure of this formula, so none was compared.", "r²SCAN can give a metal moments that are too large, or that the real one lacks, and can choose the wrong order."], "structure": {"cell": {"a": 17.787, "b": 2.734, "c": 4.716, "beta": 94.92}, "sites": [["Ni", "2a", 0, 0, 0], ["Rh", "2d", 0, 0.5, 0.5], ["Rh", "4i", 0.2508, 0, 0.7508], ["Pt", "4i", 0.1232, 0, 0.376], ["Pt", "4i", 0.3784, 0, 0.122]], "relaxed_in": "r²SCAN", "before_relaxation": {"source": "a calculated one from the Alexandria database", "space_group": "C2/m", "cell": {"a": 17.953, "b": 2.757, "c": 4.764, "beta": 94.88}, "sites": [["Ni", "2a", 0, 0, 0], ["Rh", "2d", 0, 0.5, 0.5], ["Rh", "4i", 0.2507, 0, 0.7508], ["Pt", "4i", 0.1233, 0, 0.3743], ["Pt", "4i", 0.378, 0, 0.1235]]}}, "values": {"formation_energy_eV_per_atom": -0.02, "energy_above_hull_meV_per_atom": 43, "cohesive_energy_eV_per_atom": 5.48, "band_gap_eV": 0.0, "states_at_fermi_level_per_eV_per_atom": 1.32, "unenhanced_sommerfeld_coefficient_mJ_per_K2_per_mol_of_atoms": 3.12, "density_g_per_cm3": 16.68, "volume_Å3_per_atom": 14.28, "magnetic_order": "ferromagnetic", "kind_of_order_is_decided_in_this_method": true, "net_moment_μB_per_formula_unit": 2.83, "formation_energy_with_spin_orbit_eV_per_atom": -0.023, "band_gap_with_spin_orbit_eV": 0.0, "states_at_fermi_level_with_spin_orbit_per_eV_per_atom": 1.29, "dimensions_of_bonding": 3, "is_polar": false, "nearest_neighbours_Å": {"Ni–Pt": 2.66, "Rh–Pt": 2.68, "Rh–Rh": 2.72}, "neighbours": {"Ni": "6 Pt (4 at 2.66 and 2 at 2.70 Å), 4 Rh at 2.73 Å and 2 Ni at 2.73 Å [cuboctahedron]", "Rh1": "6 Pt (2 at 2.68 and 4 at 2.69 Å), 4 Ni at 2.73 Å and 2 Rh at 2.73 Å [cuboctahedron]", "Rh2": "6 Rh (2 at 2.72 and 4 at 2.73 Å) and 6 Pt at 2.73 to 2.78 Å [cuboctahedron]", "Pt1": "5 Rh (2 at 2.69, 2 at 2.73 and 1 at 2.76 Å), 1 Ni at 2.70 Å and 6 Pt (2 at 2.72, 2 at 2.73 and 2 at 2.74 Å) [cuboctahedron]", "Pt2": "2 Ni at 2.66 Å, 4 Rh (1 at 2.68, 1 at 2.74 and 2 at 2.78 Å) and 6 Pt (2 at 2.72, 2 at 2.73 and 2 at 2.74 Å) [cuboctahedron]"}, "lowest_mixture_of_other_formulas": [{"formula": "NiPt2", "space_group": "I4/mmm", "share_of_atoms": 0.375, "formation_energy_eV_per_atom": -0.125, "structure_is_from": "Alexandria"}, {"formula": "RhPt", "space_group": "I4_1/amd", "share_of_atoms": 0.375, "formation_energy_eV_per_atom": -0.029, "structure_is_from": "Alexandria"}, {"formula": "Rh3Pt", "space_group": "I4/mmm", "share_of_atoms": 0.25, "formation_energy_eV_per_atom": -0.023, "structure_is_from": "the Materials Project"}], "energy_above_that_mixture_meV_per_atom": 43}, "run_times": {"relaxation_and_ground_state": ["The learned potential PET-OMat, first guess at the structure, which DFT may not use (8 atoms): 8 s on 4 vCPUs (Intel Xeon).", "r²SCAN single point, 2 runs (8 atoms): 27 s (80 k-points, spin-polarised) and 27 s (392 k-points, light settings) on 4 vCPUs (Intel Xeon).", "r²SCAN single point, 17 runs (spin-polarised): from 12 s (8 atoms, 480 k-points, light settings) to 3.4 min (32 atoms, 120 k-points, light settings) on 16 vCPUs (Intel Xeon), summing to 24 min.", "r²SCAN relaxation, 2 runs (spin-polarised, 4 steps): 46 s (8 atoms, 360 k-points) and 73 s (16 atoms, 450 k-points) on 16 vCPUs (Intel Xeon).", "r²SCAN single point with band energies (8 atoms, 900 k-points, bands at 477 k-points, spin-polarised): 71 s on 16 vCPUs (Intel Xeon).", "r²SCAN single point with density of states (8 atoms, 225 k-points, 1,800-point k-mesh for the density of states, spin-polarised): 28 s on 16 vCPUs (Intel Xeon).", "r²SCAN+SOC single point with density of states (8 atoms, 225 k-points, 1,800-point k-mesh for the density of states): 1.7 min on 16 vCPUs (Intel Xeon).", "Together these used 7.9 vCPU-hours."]}}